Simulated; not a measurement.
{"formula": "Ca2InOsO6", "space_group": "P2_1/c", "property": "electronic permittivity and Born charges", "method": {"name": "HSE06 perturbation theory, with the ions held, on the structure from r²SCAN, in its magnetic order and averaged over that order's domains", "program": "dft", "known_error": "In our tests of HSE06 on 15 magnetic insulators, beside four in which it gave no value or didn't finish, the electronic permittivity was typically 6% from the measured one, and no crystal's mean error was much over 10%, except in two compounds of Eu, whose values were 20 and 51% too high, but no tested crystal had a moment on a 4d or 5d metal."}, "notes": ["The indices and the reflectance, at normal incidence, hold well below the gap and above the vibrations, and the polarisability is by Clausius and Mossotti's relation. A single permittivity is a mean over directions, and the single index and the reflectance follow from the mean electronic permittivity. The principal indices are listed lowest first, and the birefringence is their spread.", "Tensors have x along a and y in the plane of a and b, and a Born tensor is that of the atom at its site's listed position, with a row for each direction of the field. An element's sites are numbered in the structure's order.", "The structure's stability wasn't tested in HSE06.", "The values leave out spin–orbit coupling.", "The remaining notes are on the crystal's structure and ground state.", "With spin–orbit coupling a gap in r²SCAN is usually too narrow, so it needn't be nearer the real one than the gap without.", "The magnetic orders were compared without spin–orbit coupling, which is strong on Os, and can change which is lowest.", "r²SCAN can choose the wrong magnetic order, or give one to a crystal that really has none."], "caution": "Some of these results are doubtful; see the notes after them.", "values": {"electronic_permittivity": 4.63, "refractive_index": 2.15, "principal_refractive_indices": [2.13, 2.15, 2.173], "birefringence": 0.043, "reflectance_below_the_gap": 0.133, "electronic_polarisability_Å3_per_formula_unit": 16.0, "electronic_permittivity_tensor": [[4.59, 0, -0.04], [0, 4.72, 0], [-0.04, 0, 4.57]], "born_charges_e": [{"site": "Ca", "mean": 2.44, "tensor": [[2.47, -0.11, -0.13], [-0.22, 2.46, 0.1], [0.05, 0.24, 2.38]]}, {"site": "In", "mean": 4.18, "tensor": [[4.09, -0.42, 0.6], [0.41, 4.31, 0], [-0.56, 0.21, 4.14]]}, {"site": "Os", "mean": 5.71, "tensor": [[5.74, -0.47, -0.61], [0.25, 5.76, -0.03], [0.42, -0.18, 5.64]]}, {"site": "O1", "mean": -2.45, "tensor": [[-1.88, -0.02, -0.49], [-0.15, -1.59, 0.23], [-0.58, 0.26, -3.89]]}, {"site": "O2", "mean": -2.45, "tensor": [[-3.13, 1.09, 0.31], [1.15, -2.54, -0.22], [0.31, -0.12, -1.68]]}, {"site": "O3", "mean": -2.48, "tensor": [[-2.38, -1.15, 0.31], [-1.08, -3.35, 0.51], [0.28, 0.43, -1.71]]}]}, "structure": {"cell": {"a": 5.476, "b": 5.691, "c": 9.564, "beta": 124.81}, "sites": [["Ca", "4e", 0.2646, 0.0584, 0.7487], ["In", "2a", 0, 0, 0], ["Os", "2d", 0.5, 0, 0.5], ["O", "4e", 0.1559, 0.0402, 0.2623], ["O", "4e", 0.2607, 0.6887, 0.0523], ["O", "4e", 0.376, 0.2128, 0.0588]], "relaxed_in": "r²SCAN", "starting_structure": "a calculated one from the Materials Project"}, "ground_state": {"method": "r²SCAN", "program": "dft", "energy_above_hull_meV_per_atom": 0, "magnetic_order": "antiferromagnetic"}, "notes_on_the_results": {"notes": ["Where the gap without exact exchange is narrow or closed, as it is here, HSE06's electronic permittivity can be far off.", "The remaining notes are on the crystal's structure and ground state.", "The ground state's band edges weren't searched for again with spin–orbit coupling, so its gap with that may be too wide.", "Without a U, the gap in r²SCAN of a compound with moments on an open d shell can be several times too narrow."]}, "run_times": {"this_property": ["HSE06 single point (40 atoms, 16 k-points, spin-polarised): 71 s on 16 vCPUs (AMD EPYC).", "HSE06 DFPT permittivity and Born charges with their ground state (40 atoms, 16 k-points, further k-points of its own for the field's response, spin-polarised): 18 min on 32 vCPUs (AMD EPYC).", "Together these used 9.8 vCPU-hours."]}}